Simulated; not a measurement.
{"formula": "BaMoF7", "space_group": "P2_1/m", "property": "effective masses", "method": {"name": "r²SCAN+U without spin–orbit coupling or phonons, as the bare bands' conductivity masses, averaged over each edge's carriers at 300 K", "program": "The DFT code and BoltzTraP2 26.3.1"}, "notes": ["A carrier's mass is the harmonic mean over directions.", "The distance to the next band is the least at one k-point, among the states within 0.1 eV of the edge.", "A density-of-states mass is that of one band with both spins which would hold as many carriers.", "The moments are held in their order, which a real crystal may have lost at 300 K. Another order, even of nearly the same energy, can halve or double a heavy mass.", "Values are capped at 50 mₑ. A heavier mass is only rough, and the interpolation's noise can make it far too light.", "These masses can depend strongly on the U, and with the same U two codes differed by a quarter in one of our tests. Real carriers in such a crystal may hop as small polarons, which are left out.", "Coordinates of k are in the reciprocal axes of the conventional cell.", "The remaining notes are on the crystal's structure and ground state.", "The gap in r²SCAN+U may be too narrow, but a U on Mo or W can also open a gap in a crystal that is really a metal.", "r²SCAN+U can choose the wrong magnetic order, or give one to a crystal that really has none.", "A U can give moments to a compound with one d electron that really has none, as it does the metal SrVO₃, and VO₂, whose ions really pair."], "caution": "Some of these results are doubtful; see the notes after them.", "values": {"electron_mass_mₑ": 8.9, "electron_masses_by_direction_mₑ": {"at 18° from c": 5.4, "along b": 10, "at 18° from the normal to the bc plane": 19}, "electron_density_of_states_mass_mₑ": 4.7, "effective_density_of_conduction_states_at_300_K_per_cm3": 2.6e+20, "conduction_bottom_at": "zone-boundary point k = (0, 0, 0.5)", "distance_to_the_next_conduction_band_of_its_spin_eV": 0.0, "distance_to_the_conduction_bottom_of_the_other_spin_eV": 0.67, "hole_mass_mₑ": 38, "hole_masses_by_direction_mₑ": {"along b": 20, "at 20° from the normal to the bc plane": "over 50", "at 14° from [10−1]": "over 50"}, "hole_density_of_states_mass_mₑ": 12, "effective_density_of_valence_states_at_300_K_per_cm3": 1.1e+21, "valence_top_at": "Γ", "distance_to_the_next_valence_band_of_its_spin_eV": 0.0, "distance_to_the_valence_top_of_the_other_spin_eV": 2.28}, "structure": {"cell": {"a": 5.006, "b": 7.483, "c": 6.909, "beta": 94.16}, "sites": [["Ba", "2e", 0.0351, 0.25, 0.3015], ["Mo", "2e", 0.4556, 0.25, 0.776], ["F", "2e", 0.1513, 0.25, 0.9329], ["F", "2e", 0.5789, 0.25, 0.5125], ["F", "2e", 0.6144, 0.25, 0.0428], ["F", "4f", 0.1984, 0.0802, 0.6439], ["F", "4f", 0.3272, 0.5408, 0.2062]], "relaxed_in": "r²SCAN+U (U = 2.7 eV on Mo)", "starting_structure": "a guess, made by putting other elements into another crystal's structure, and relaxing or resizing it with learned potentials"}, "ground_state": {"method": "r²SCAN+U", "program": "dft", "energy_above_hull_meV_per_atom": 0, "magnetic_order": "ferromagnetic", "kind_of_order_is_decided_in_this_method": false}, "notes_on_the_results": {"notes": ["Holes, whose edge lies at Γ: 19.7 mₑ along b, 58 at 20° from the normal to the bc plane and 98 at 14° from [10−1], with a harmonic mean of 38.4. Their density-of-states mass, that of one band with both spins which would hold as many carriers as all their valleys do, is 12.3 mₑ. At the edge's own wavevector, the next band of its spin lies 0.10 eV lower. Among the states within 0.1 eV of the edge, that vertical distance falls to zero. The other spin's edge lies about 2.28 eV lower.", "The remaining notes are on the crystal's structure and ground state.", "Learned potentials relaxed some other structures of this formula and put them higher, and DFT didn't calculate them, so one may still be lower.", "The magnetic order is undecided, since the lowest states are too close to rank with confidence.", "The gap depends on the order: in r²SCAN+U and on the same k-points, another state, with opposed spins and no net moment, has a gap that is 0.06 eV wider."], "on_the_method": {"known_error": "We have no test on magnets or on bands as narrow as its electrons' and holes', whose masses depend strongly on the functional and the U, and whose real carriers often hop as small polarons."}}, "run_times": {"this_property": ["r²SCAN+U single point with band energies, 5 runs (18 atoms, 160 k-points, spin-polarised): from 21 s (bands at 5 k-points) to 39 s (bands at 320 k-points) on 16 vCPUs (AMD EPYC), summing to 2.5 min.", "BoltzTraP2, band interpolation and Boltzmann transport (18 atoms, 4 bands, 234 irreducible k-points): 3 s on 4 vCPUs (Intel Xeon).", "Together these used 41 vCPU-minutes."]}}